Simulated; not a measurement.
{"step": "HCOOH* → HCO* + OH*", "covered_by": "acac*, 5 in the cell, or 3.1 a nm²", "abbreviations": {"acac": "acetylacetonate, C5H7O2"}, "face": "Ir(111)", "about": "Part of a network of reactions for the thermal atomic layer deposition of Ir on itself. The slab was cut from the crystal at rev-vdW-DF2's lattice (a = 3.859 Å), and is 11.1 Å thick, with its lowest 67% of atoms held. In rev-vdW-DF2's tests of this slab with Cl, CO and an adatom, a finer k-mesh than the energies' moved an energy of adsorption by up to 0.02 eV (1.0%), a wider cell (where the site was the same) by 0.05 eV (2.3%), and more held layers by 0.06 eV (2.9%), where the percentages are of those energies' mean size.", "method": "Plane-wave PAW DFT in our DFT code. rev-vdW-DF2 made the structures and vibrations, from starts that learned potentials proposed, and r²SCAN+rVV10, optB88-vdW and RPBE are single points on those structures. optB88-vdW is close kin to rev-vdW-DF2, so their agreement shows little. RPBE has no dispersion, so it binds large fragments too weakly, to the slab and to each other. A star marks what is adsorbed. Energies are electronic, with no zero-point energy unless they say so. PET-MAD ran with D3 dispersion. The slab is Ir150, with its lowest 100 atoms held, in a cell of 1.61 nm² by 30 Å, with a dipole correction. Its k-mesh is 2×2 shifted for structures and 3×3 shifted for energies, which are extrapolated from a Gaussian smearing of 0.2 eV. Each energy had a search for lower electronic states. rev-vdW-DF2's also tested for a magnet, and the other methods have spin only where it found one. In a bond or a structure the slab's atoms are marked (s) and the layer's (l), and z is from the slab's highest atom under the layer alone. Atoms count as bonded within 1.22 times the sum of their covalent radii plus 0.1 Å, and hollows of different stacking aren't told apart. Wavenumbers are with the slab held still, so by the reduced mass the stretch of a bond to one of its atoms is too low, by up to about half where that atom is much the lighter. The layer is held still too, so the stretch of a heavy atom's bond to one of its light atoms can be several times too low. The layer's copies are spectators, and whatever the equation names is added to them. Every structure has that same count, which stay whole on the slab but are arranged anew, and its energy is taken against the layer alone, as its own search arranged it, which needn't be the lowest way. What is added can squeeze the spectators into the rest of a small cell, which can cost more than on a wide face at this coverage. Only a metal atom that is added, bare or in a complex, may bond to spectators, and not if one of its ligands is their like. Any other bond to one counts as another species, and so as another step. Whether such a layer would form, or last at a process's temperature, isn't tested here. Each reactant and product is at its lowest found, in a cell of its own with the whole layer.", "the_layer_alone_in_rev-vdW-DF2": {"copies_by_their_bonds": {"C to 1 Ir; O to 1 Ir (×2)": 3, "C to 1 Ir (×2); O to 1 Ir (×2)": 2}}, "search": "The learned potential PET-MAD began 18 scans and 40 guesses with the bonds half made, tried tops in 64 further arrangements of the spectators, and refined the lowest. DFT tried 2 of its lowest paths, and a lower one may exist. Moves between sites, of the spectators too, are taken to be faster than the step.", "known_errors": ["Against 15 barriers of small molecules on Ru, Rh, Ir and NiAl, derived from measurements (three are those of functionals that match molecular beams, one of them RPBE), the mean absolute error was 0.41 eV (46% of the mean size) in rev-vdW-DF2, 0.50 (55%) in r²SCAN+rVV10, 0.35 (39%) in optB88-vdW and 0.16 (18%) in RPBE. On average rev-vdW-DF2 put the 7 from the gas 0.56 eV (77%) too low, the 5 splittings on the surface 0.29 eV (31%) too low and the 3 recombinations 0.28 eV (22%) too high. In rev-vdW-DF2, 29 differences between them of over 0.2 eV (0.87 on average) were 58% off, and 86% had the right sign. So rev-vdW-DF2 missed our pass mark (0.2 eV and 25%, with differences under 50% off and 85% right in sign). RPBE met it. Trends between faces are barely tested. No measured case had a halogen, a precursor or a large ligand, or was on Mo or a silicide.", "That check is of clean faces. Among spectators only two values were checked, water's binding among O on Ru and CO's barrier to burning among O on Rh (with 0.44 of a layer, against the measured 0.5), and the mean absolute error was 0.18 eV (20% of the mean size) in rev-vdW-DF2, 0.33 (37%) in r²SCAN+rVV10, 0.18 (21%) in optB88-vdW and 0.27 (30%) in RPBE. These are too few for a pass.", "A lower arrangement may exist. A fragment that is no step's reactant has seldom had such a start.", "Of 161 random states and tops on covered faces, a search twice as long from another seed found one lower by over 0.1 eV for 29 (18%), by 1.12 eV at most, and only a higher one for 25. It found one for 1 of the 2 that had none.", "In 14 random cases with no spin in the narrower cells, VASP's r²SCAN+rVV10 gave the saddles' heights over their two ends within 0.008 eV of this program's on average (1.0% of their mean size), and 0.04 eV at worst."], "outcome": "The top is a saddle that was converged on DFT's forces, with a negative curvature along its mode. DFT relaxations from its two sides gave the structures before and after it. Those could stop at 0.05 eV/Å, so either may be a shelf and no true minimum.", "top_above_the_reactants_eV": {"covered": {"r²SCAN+rVV10": 0.55, "optB88-vdW": 0.98, "RPBE": 2.3}, "clean": {"rev-vdW-DF2": 0.39, "r²SCAN+rVV10": 0.32, "optB88-vdW": 0.39, "RPBE": 0.68}}, "top_above_the_free_molecule_eV": {"covered": {"r²SCAN+rVV10": -0.19, "optB88-vdW": 0.24, "RPBE": 1.99, "signs": "differ"}, "clean": {"rev-vdW-DF2": -0.35, "r²SCAN+rVV10": -0.65, "optB88-vdW": -0.37, "RPBE": 0.62}}, "top_above_the_products_eV": {"covered": {"r²SCAN+rVV10": 0.48, "optB88-vdW": 0.58, "RPBE": 0.67}, "clean": {"rev-vdW-DF2": 0.27, "r²SCAN+rVV10": 0.32, "optB88-vdW": 0.27, "RPBE": 0.3}}, "reaction_energy_eV": {"covered": {"rev-vdW-DF2": 0.42, "r²SCAN+rVV10": 0.08, "optB88-vdW": 0.4, "RPBE": 1.63, "range": "1.55 eV, 245% of their mean size (0.34 eV without RPBE)", "signs": "agree"}, "clean": {"rev-vdW-DF2": 0.11, "r²SCAN+rVV10": 0.0, "optB88-vdW": 0.12, "RPBE": 0.38}}, "rise_of_the_top_from_the_clean_face_eV": {"r²SCAN+rVV10": 0.46, "optB88-vdW": 0.61, "RPBE": 1.37, "signs": "agree"}, "rates": {"about": "By transition-state theory, at kT/h over the highest in free energy of the top and the two sides, with no tunnelling, diffusion or count of equivalent paths. Where two fragments meet, a constant is per site, and is to be multiplied by both coverages. The adsorbate's atoms vibrate harmonically on a rigid slab, with imaginary modes and those under 50 cm⁻¹ raised to that, which understates the entropy of what is loosely bound. They leave out the layer's own vibrations and the entropy of its arrangements.", "°C": [200, 300, 400], "forward": {"rev-vdW-DF2_zero_point_change_to_the_top_eV": -0.04, "rev-vdW-DF2_prefactor_over_the_top_at_300_°C_per_s": "3.9e+10", "log10_rate_constant_per_s": {"rev-vdW-DF2": [1.5, 3.1, 4.2], "r²SCAN+rVV10": [5.1, 6.1, 6.7], "optB88-vdW": [0.5, 2.3, 3.5], "RPBE": [-13.5, -9.3, -6.3], "range": [18.6, 15.4, 13.0], "range_without_RPBE": [4.6, 3.8, 3.2]}}, "backward": {"rev-vdW-DF2_zero_point_change_to_the_top_eV": 0.0, "rev-vdW-DF2_prefactor_over_the_top_at_300_°C_per_s": "3.5e+12", "log10_rate_constant_per_s": {"rev-vdW-DF2": [7.5, 8.4, 9.0], "r²SCAN+rVV10": [7.5, 8.4, 9.0], "optB88-vdW": [6.3, 7.4, 8.2], "RPBE": [5.4, 6.7, 7.6], "range": [2.1, 1.7, 1.4], "range_without_RPBE": [1.2, 1.0, 0.8]}}, "from_the_gas": {"about": "Of an ideal gas that is trapped at every collision, and then either leaves or takes this step, on 15 sites a nm². It assumes a free way to where the path begins, which may be a ready hole in the layer, so the real chance may be orders of magnitude lower.", "collisions_per_site_and_s_at_10_Pa": [12000.0, 11000.0, 10000.0], "log10_chance_per_collision_if_the_way_in_is_free": {"rev-vdW-DF2": [-7.8, -7.3, -6.9], "r²SCAN+rVV10": [-3.4, -3.7, -3.9], "optB88-vdW": [-8.0, -7.5, -7.1], "RPBE": [-26.7, -22.9, -20.2], "range": [23.3, 19.2, 16.3], "range_without_RPBE": [4.6, 3.8, 3.2]}}}, "in_rev-vdW-DF2": {"apart": {"HCOOH*": "it lies clear of the slab", "HCO*": "C to 1 Ir; O to 1 Ir", "OH*": "O to 1 Ir"}, "along_the_path": {"before": {"eV_against_the_top_on_the_structures_mesh": -0.05, "parting_C2–O4_Å": 1.56, "bonded": "O to 1 Ir (×2); C to 1 Ir"}, "top": {"eV_against_the_top_on_the_structures_mesh": 0.0, "parting_C2–O4_Å": 1.85, "bonded": "O to 1 Ir (×2); C to 1 Ir"}, "after": {"eV_against_the_top_on_the_structures_mesh": -0.23, "parting_C2–O4_Å": 2.67, "bonded": "O to 1 Ir (×2); C to 1 Ir"}}, "at_the_top": {"bonds_to_the_slab_Å": {"O1–Ir(s)": [2.12], "C2–Ir(s)": [2.05], "O4–Ir(s)": [2.11]}, "own_bonds_Å": {"O1–C2": 1.3, "C2–H3": 1.11, "O4–H5": 0.98}, "bader_charge_e": -0.68, "bader_charges_e": {"O1": -1.06, "C2": 0.73, "H3": 0.05, "O4": -0.93, "H5": 0.53}, "work_function_eV": {"the_layer_alone": 3.24, "with_it": 3.27}, "wavenumbers_cm-1": "252i 203 227 277 390 393 478 592 774 874 972 1171 1210 2914 3559", "to_the_nearest_spectators_Å": ["H5–H(l) 2.06", "H5–H(l) 2.13", "O4–H(l) 2.24"], "structure_Å": "O1 0.00 0.00 1.89; C2 0.95 0.89 1.81; H3 1.16 1.46 2.74; O4 2.41 -0.25 1.95; H5 1.88 -1.04 2.21; Ir(s) -0.24 -0.52 -0.15; Ir(s) 1.18 1.77 -0.02; Ir(s) 2.59 -0.51 -0.13; H(l) 1.72 -3.06 2.57; H(l) 3.41 -2.47 2.61; H(l) 3.87 0.99 3.12"}}, "notes": ["HCOOH* is bound differently on the clean face (O to 1 Ir), so the two faces' values are of unlike states.", "Some of the clean face's values are from a cell of another width."], "doubts": ["The barrier to getting through the layer from the gas has no estimate here, and may be what limits this step.", "Some of these results are doubtful; see the notes after them."], "notes_on_the_results": {"doubts": ["In rev-vdW-DF2 1 of 4 starts of OH* didn't stay as they were. The lowest of those bonded to a spectator, or changed or pushed off one, 0.08 eV below the given state, which may be short-lived."]}, "run_times": ["a search for a fragment's layers with the learned potential PET-MAD (276 atoms): 7,503 s on 16 vCPUs (AMD EPYC).", "anneals by molecular dynamics, and relaxations with a learned potential, and not DFT (220 atoms): 168 s on one shared H100.", "relaxations with a learned potential, and not DFT (220 atoms): 5 s on one shared H100.", "rev-vdW-DF2 relaxation of a slab in our DFT code, 5 runs (220 atoms): 399 to 1,259 s each on 16 vCPUs (AMD EPYC).", "a run of our DFT code that needed more memory (220 atoms): 724 s on 32 vCPUs (AMD EPYC).", "rev-vdW-DF2 single point on a slab in our DFT code, with a search for lower electronic states (220 atoms): 925 s on 60 vCPUs (Intel Xeon).", "a search for a fragment's poses with the learned potential PET-MAD (155 atoms): 1,364 s on 16 vCPUs (AMD EPYC).", "a search for a step's saddles with the learned potential PET-MAD, 2 runs (155 to 225 atoms): 1,140 to 6,683 s each on 16 vCPUs (AMD EPYC).", "a search for a fragment's poses among spectators with the learned potential PET-MAD (225 atoms): 2,073 s on 16 vCPUs (AMD EPYC).", "rev-vdW-DF2 search for a saddle and its ends in our DFT code, with the learned potential PET-MAD choosing the steps (225 atoms): 2,752 s on 16 vCPUs (AMD EPYC).", "rev-vdW-DF2 single point on a slab in our DFT code, with a search for lower electronic states, 2 runs (220 to 225 atoms): 1,405 to 3,268 s each on 32 vCPUs (AMD EPYC, Intel Xeon).", "r²SCAN+rVV10 single point on a slab in our DFT code, with a search for lower electronic states, 2 runs (220 to 225 atoms): 431 to 532 s each on 32 vCPUs (AMD EPYC).", "optB88-vdW single point on a slab in our DFT code, with a search for lower electronic states, 2 runs (220 to 225 atoms): 163 to 193 s each on 32 vCPUs (AMD EPYC, Intel Xeon).", "RPBE single point on a slab in our DFT code, with a search for lower electronic states, 2 runs (220 to 225 atoms): 128 to 139 s each on 32 vCPUs (AMD EPYC).", "rev-vdW-DF2 single point on a slab in our DFT code, with a search for lower electronic states (220 atoms): 176 s on 16 vCPUs (AMD EPYC).", "rev-vdW-DF2 force constants of an adsorbate by finite differences in our DFT code (225 atoms): 2,035 s on 16 vCPUs (AMD EPYC)."]}